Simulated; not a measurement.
{"formula": "TaPd4Au3", "space_group": "C2/m", "property": "plasma frequency and Fermi velocity", "method": {"name": "r²SCAN", "program": "The DFT code and BoltzTraP2 26.3.1", "known_error": "In our tests on 28 metals, its plasma frequencies missed the measured ones by 13% in the median and were mostly too high, most of all in the magnets Fe and FeSn, at 1.7 and 2.6 times the measured."}, "notes": ["BoltzTraP2 interpolated the bands from 1363 irreducible k-points. The sums over the Fermi surface are at 300 K, without spin–orbit coupling. The plasma frequency is Drude's, unscreened. All electrons are taken to have one mean free path λ, which isn't calculated. Correlations that make electrons heavier are left out."], "structure": {"cell": {"a": 8.878, "b": 4.015, "c": 8.088, "beta": 117.51}, "sites": [["Ta", "2a", 0, 0, 0], ["Pd", "4i", 0.2437, 0, 0.3657], ["Pd", "4i", 0.2527, 0, 0.879], ["Au", "2c", 0, 0, 0.5], ["Au", "4i", 0.4986, 0, 0.7545]], "relaxed_in": "r²SCAN", "starting_structure": "a calculated one from the Alexandria database"}, "values": {"plasma_frequency_eV": 3.72, "rms_fermi_velocity_1e5_m_per_s": 4.13, "resistivity_times_mean_free_path_1e-16_ohm_m2": 15.9, "lowest_plasma_frequency_eV": 3.12, "highest_plasma_frequency_eV": 4.34, "resistivity_times_mean_free_path_along_best_axis_1e-16_ohm_m2": 12.1, "resistivity_times_mean_free_path_along_worst_axis_1e-16_ohm_m2": 20.5}, "ground_state": {"method": "r²SCAN", "program": "dft", "energy_above_hull_meV_per_atom": 9, "magnetic_order": "none"}, "notes_on_the_results": {"notes": ["The plasma frequency is 4.34 eV normal to the bc plane, 3.61 along b and 3.12 along c, with a root mean square of 3.72. On their own k-mesh, these sums have 0.50 states per eV and atom at the Fermi level.", "The resistivity times λ is 12.1 × 10⁻¹⁶ Ω m² at 4° from the normal to the bc plane, 17.5 along b and 20.5 at 4° from c, with a harmonic mean of 15.9."]}, "run_times": {"this_property": ["r²SCAN single point with band energies, 6 runs (8 atoms, 400 k-points): from 13 s (bands at 184 k-points) to 19 s (bands at 320 k-points) on 16 vCPUs (AMD EPYC), summing to 1.7 min.", "BoltzTraP2, band interpolation and Boltzmann transport, 3 runs (8 atoms, 4 bands): from 5 s (184 irreducible k-points) to 11 s (1,363 irreducible k-points) on 4 vCPUs (AMD EPYC), summing to 22 s.", "Together these used 28 vCPU-minutes."]}}